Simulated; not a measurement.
{"material": "amorphous P₀.₆Zr₀.₄O₂.₃ on 4H-SiC", "family": "amorphous insulators on GaN and silicon carbide", "design": {"channel": "4H-SiC", "host": "P", "guest": "Zr", "share": 0.4, "nitrogen": 0}, "what": "one periodic stack of amorphous P₀.₆Zr₀.₄O₂.₃ and 4H-SiC(0001), with two interfaces", "formula": "Zr12C120H24O81P18Si120", "method": "Quenched from the melt with the learned potential PET-MAD, and partly relaxed in r²SCAN with the channel's inner planes held. The barriers use this stack's line-up, HSE06 edges for the channel, and dielectric-dependent PBE0 edges for the vibrating glass. The channel is two mirrored halves, whose backs are capped with hydrogen and face each other across a gap.", "check_against_measurements": {"summary": "Barriers for holes were compared with 18 photoemission values from three groups, mostly of simple oxides on GaN. A change of insulator within one group's values was 0.63 eV off, against 1.03 eV for predicting no change, but among the metal oxides alone it was hardly better than predicting no change. Barriers for electrons failed the same check (1.6 eV off, no better than no change), and oxynitrides, the interface's own dipole and the other properties are unchecked.", "properties": {"barrier for holes": {"bar": "missed, with an error in a change of 0.63 eV, where 0.5 was allowed and predicting no change gives 1.03", "least_change_taken_as_resolved": "0.65 eV"}}, "failed": {"barrier for electrons": "an error in a change of 1.63 eV, against a bar of 0.50 and 1.60 for predicting no change"}}, "known_limit": "Against 12 measured cases on GaN and SiC, ten of this method's conduction edges were within about 0.8 eV, as often high as low. MgO's was about 3 eV too low, and that of an oxide of Al and Ti 1.5 eV too high. So a change in the barrier for electrons between insulators was no better than predicting none.", "caveats": ["By our own rule, a cell is partly crystallised if its cations' strongest Bragg peak is over half a perfect crystal's. Glassy ones have 0.15 to 0.4 of it, and some lie between.", "The hybrid's gaps of these glasses can miss those of real films by about 2 eV either way. Silica's is 9.9 eV against a measured 8.9 (Afanas'ev and Stesmans, 2000), and MgO's barriers on GaN are 2.3 eV for holes and 0.1 for electrons, against a measured 1.2 and 2.8 (Supardan and colleagues, 2019)."], "quench_ps": 13.8, "partly_crystallised": false, "strongest_bragg_peak_of_the_cations": 0.239, "barriers_ev": {"electrons": 1.871, "holes": 2.571}, "r2scan_gap_at_one_k_point_ev": 2.935, "largest_force_left_ev_angstrom": 0.114, "structure_from_learned_potential": {"lattice_angstrom": [[9.228, 5.328, 0.0], [-9.228, 5.328, 0.0], [0.0, 0.0, 48.252]], "sites_fractional": [["Si", 0.0009, 0.5034, 0.5654], ["Si", 0.1697, 0.8397, 0.5663], ["Si", 0.0013, 0.0098, 0.5703], ["Si", 0.1708, 0.3398, 0.568], ["Si", 0.3353, 0.67, 0.5686], ["Si", 0.3332, 0.1671, 0.5664], ["Si", 0.5011, 0.5066, 0.569], ["Si", 0.6687, 0.8383, 0.5682], ["Si", 0.4953, 0.0016, 0.5675], ["Si", 0.6703, 0.3389, 0.5671], ["Si", 0.8339, 0.6686, 0.5666], ["Si", 0.836, 0.1703, 0.5696], ["C", 0.168, 0.6705, 0.5551], ["C", 0.3338, 0.0029, 0.5527], ["C", 0.1681, 0.1708, 0.5551], ["C", 0.335, 0.504, 0.5547], ["C", 0.5006, 0.8376, 0.555], ["C", 0.5019, 0.3373, 0.5561], ["C", 0.669, 0.6703, 0.5549], ["C", 0.8351, 0.0049, 0.5555], ["C", 0.6672, 0.1692, 0.5565], ["C", 0.8341, 0.5031, 0.5532], ["C", 0.0001, 0.839, 0.5564], ["C", 0.0013, 0.3364, 0.5549], ["Si", 0.1674, 0.6673, 0.5156], ["Si", 0.3334, 0.0002, 0.5147], ["Si", 0.1664, 0.1672, 0.5159], ["Si", 0.3337, 0.5007, 0.5159], ["Si", 0.5001, 0.834, 0.516], ["Si", 0.5003, 0.3343, 0.516], ["Si", 0.6669, 0.6673, 0.5159], ["Si", 0.8338, 0.001, 0.5163], ["Si", 0.6668, 0.1667, 0.5162], ["Si", 0.833, 0.5003, 0.5148], ["Si", 0.9997, 0.8349, 0.5161], ["Si", 0.0002, 0.3333, 0.5158], ["C", 0.1667, 0.5, 0.5028], ["C", 0.3333, 0.8333, 0.5028], ["C", 0.1667, 1.0, 0.5028], ["C", 0.3333, 0.3333, 0.5028], ["C", 0.5, 0.6667, 0.5028], ["C", 0.5, 0.1667, 0.5028], ["C", 0.6667, 0.5, 0.5028], ["C", 0.8333, 0.8333, 0.5028], ["C", 0.6667, 1.0, 0.5028], ["C", 0.8333, 0.3333, 0.5028], ["C", 0.0, 0.6667, 0.5028], ["C", 0.0, 0.1667, 0.5028], ["Si", 0.1667, 0.5, 0.4636], ["Si", 0.3333, 0.8333, 0.4636], ["Si", 0.1667, 1.0, 0.4636], ["Si", 0.3333, 0.3333, 0.4636], ["Si", 0.5, 0.6667, 0.4636], ["Si", 0.5, 0.1667, 0.4636], ["Si", 0.6667, 0.5, 0.4636], ["Si", 0.8333, 0.8333, 0.4636], ["Si", 0.6667, 1.0, 0.4636], ["Si", 0.8333, 0.3333, 0.4636], ["Si", 0.0, 0.6667, 0.4636], ["Si", 0.0, 0.1667, 0.4636], ["C", 0.1667, 0.6667, 0.4505], ["C", 0.3333, 0.0, 0.4505], ["C", 0.1667, 0.1667, 0.4505], ["C", 0.3333, 0.5, 0.4505], ["C", 0.5, 0.8333, 0.4505], ["C", 0.5, 0.3333, 0.4505], ["C", 0.6667, 0.6667, 0.4505], ["C", 0.8333, 0.0, 0.4505], ["C", 0.6667, 0.1667, 0.4505], ["C", 0.8333, 0.5, 0.4505], ["C", 0.0, 0.8333, 0.4505], ["C", 0.0, 0.3333, 0.4505], ["Si", 0.1667, 0.6667, 0.4114], ["Si", 0.3333, 0.0, 0.4114], ["Si", 0.1667, 0.1667, 0.4114], ["Si", 0.3333, 0.5, 0.4114], ["Si", 0.5, 0.8333, 0.4114], ["Si", 0.5, 0.3333, 0.4114], ["Si", 0.6667, 0.6667, 0.4114], ["Si", 0.8333, 0.0, 0.4114], ["Si", 0.6667, 0.1667, 0.4114], ["Si", 0.8333, 0.5, 0.4114], ["Si", 0.0, 0.8333, 0.4114], ["Si", 0.0, 0.3333, 0.4114], ["C", 1.0, 0.5, 0.3985], ["C", 0.1667, 0.8333, 0.3985], ["C", 0.0, 0.0, 0.3985], ["C", 0.1667, 0.3333, 0.3985], ["C", 0.3333, 0.6667, 0.3985], ["C", 0.3333, 0.1667, 0.3985], ["C", 0.5, 0.5, 0.3985], ["C", 0.6667, 0.8333, 0.3985], ["C", 0.5, 1.0, 0.3985], ["C", 0.6667, 0.3333, 0.3985], ["C", 0.8333, 0.6667, 0.3985], ["C", 0.8333, 0.1667, 0.3985], ["Si", 1.0, 0.5, 0.3592], ["Si", 0.1667, 0.8333, 0.3592], ["Si", 0.0, 0.0, 0.3592], ["Si", 0.1667, 0.3333, 0.3592], ["Si", 0.3333, 0.6667, 0.3592], ["Si", 0.3333, 0.1667, 0.3592], ["Si", 0.5, 0.5, 0.3592], ["Si", 0.6667, 0.8333, 0.3592], ["Si", 0.5, 1.0, 0.3592], ["Si", 0.6667, 0.3333, 0.3592], ["Si", 0.8333, 0.6667, 0.3592], ["Si", 0.8333, 0.1667, 0.3592], ["C", 0.1667, 0.6667, 0.3461], ["C", 0.3333, 0.0, 0.3461], ["C", 0.1667, 0.1667, 0.3461], ["C", 0.3333, 0.5, 0.3461], ["C", 0.5, 0.8333, 0.3461], ["C", 0.5, 0.3333, 0.3461], ["C", 0.6667, 0.6667, 0.3461], ["C", 0.8333, 0.0, 0.3461], ["C", 0.6667, 0.1667, 0.3461], ["C", 0.8333, 0.5, 0.3461], ["C", 0.0, 0.8333, 0.3461], ["C", 0.0, 0.3333, 0.3461], ["H", 0.1667, 0.6667, 0.324], ["H", 0.3333, 0.0, 0.324], ["H", 0.1667, 0.1667, 0.324], ["H", 0.3333, 0.5, 0.324], ["H", 0.5, 0.8333, 0.324], ["H", 0.5, 0.3333, 0.324], ["H", 0.6667, 0.6667, 0.324], ["H", 0.8333, 0.0, 0.324], ["H", 0.6667, 0.1667, 0.324], ["H", 0.8333, 0.5, 0.324], ["H", 0.0, 0.8333, 0.324], ["H", 0.0, 0.3333, 0.324], ["Si", 0.9973, 0.4955, 0.0012], ["Si", 0.1665, 0.8372, 0.0016], ["Si", 0.999, 0.0006, 0.9999], ["Si", 0.1721, 0.3352, 0.9987], ["Si", 0.3325, 0.6691, 0.998], ["Si", 0.3354, 0.1655, 0.0001], ["Si", 0.5099, 0.5042, 0.998], ["Si", 0.6686, 0.8372, 0.9995], ["Si", 0.4944, 0.994, 0.9984], ["Si", 0.667, 0.3307, 0.0019], ["Si", 0.8425, 0.6702, 0.9994], ["Si", 0.8324, 0.1644, 0.0021], ["C", 0.1638, 0.6643, 0.0126], ["C", 0.3352, 0.0018, 0.0139], ["C", 0.1691, 0.1683, 0.0121], ["C", 0.3381, 0.5024, 0.0108], ["C", 0.4987, 0.8317, 0.0126], ["C", 0.5018, 0.3341, 0.0125], ["C", 0.6732, 0.6698, 0.0119], ["C", 0.8344, 0.0017, 0.014], ["C", 0.664, 0.1627, 0.0133], ["C", 0.8334, 0.4996, 0.0134], ["C", 0.0004, 0.8358, 0.0139], ["C", 0.0037, 0.3321, 0.013], ["Si", 0.1663, 0.6661, 0.052], ["Si", 0.334, 0.0006, 0.0524], ["Si", 0.1671, 0.1671, 0.0518], ["Si", 0.3346, 0.5008, 0.0511], ["Si", 0.4995, 0.8329, 0.0516], ["Si", 0.5002, 0.3335, 0.052], ["Si", 0.6679, 0.6673, 0.0515], ["Si", 0.8332, 0.0001, 0.0525], ["Si", 0.6653, 0.1649, 0.0524], ["Si", 0.8335, 0.5006, 0.0525], ["Si", 0.9995, 0.8336, 0.0524], ["Si", 0.0014, 0.3331, 0.0524], ["C", 0.1667, 0.5, 0.0651], ["C", 0.3333, 0.8333, 0.0651], ["C", 0.1667, 1.0, 0.0651], ["C", 0.3333, 0.3333, 0.0651], ["C", 0.5, 0.6667, 0.0651], ["C", 0.5, 0.1667, 0.0651], ["C", 0.6667, 0.5, 0.0651], ["C", 0.8333, 0.8333, 0.0651], ["C", 0.6667, 1.0, 0.0651], ["C", 0.8333, 0.3333, 0.0651], ["C", 0.0, 0.6667, 0.0651], ["C", 0.0, 0.1667, 0.0651], ["Si", 0.1667, 0.5, 0.1044], ["Si", 0.3333, 0.8333, 0.1044], ["Si", 0.1667, 1.0, 0.1044], ["Si", 0.3333, 0.3333, 0.1044], ["Si", 0.5, 0.6667, 0.1044], ["Si", 0.5, 0.1667, 0.1044], ["Si", 0.6667, 0.5, 0.1044], ["Si", 0.8333, 0.8333, 0.1044], ["Si", 0.6667, 1.0, 0.1044], ["Si", 0.8333, 0.3333, 0.1044], ["Si", 0.0, 0.6667, 0.1044], ["Si", 0.0, 0.1667, 0.1044], ["C", 0.1667, 0.6667, 0.1174], ["C", 0.3333, 0.0, 0.1174], ["C", 0.1667, 0.1667, 0.1174], ["C", 0.3333, 0.5, 0.1174], ["C", 0.5, 0.8333, 0.1174], ["C", 0.5, 0.3333, 0.1174], ["C", 0.6667, 0.6667, 0.1174], ["C", 0.8333, 0.0, 0.1174], ["C", 0.6667, 0.1667, 0.1174], ["C", 0.8333, 0.5, 0.1174], ["C", 0.0, 0.8333, 0.1174], ["C", 0.0, 0.3333, 0.1174], ["Si", 0.1667, 0.6667, 0.1566], ["Si", 0.3333, 0.0, 0.1566], ["Si", 0.1667, 0.1667, 0.1566], ["Si", 0.3333, 0.5, 0.1566], ["Si", 0.5, 0.8333, 0.1566], ["Si", 0.5, 0.3333, 0.1566], ["Si", 0.6667, 0.6667, 0.1566], ["Si", 0.8333, 0.0, 0.1566], ["Si", 0.6667, 0.1667, 0.1566], ["Si", 0.8333, 0.5, 0.1566], ["Si", 0.0, 0.8333, 0.1566], ["Si", 0.0, 0.3333, 0.1566], ["C", 1.0, 0.5, 0.1695], ["C", 0.1667, 0.8333, 0.1695], ["C", 0.0, 0.0, 0.1695], ["C", 0.1667, 0.3333, 0.1695], ["C", 0.3333, 0.6667, 0.1695], ["C", 0.3333, 0.1667, 0.1695], ["C", 0.5, 0.5, 0.1695], ["C", 0.6667, 0.8333, 0.1695], ["C", 0.5, 1.0, 0.1695], ["C", 0.6667, 0.3333, 0.1695], ["C", 0.8333, 0.6667, 0.1695], ["C", 0.8333, 0.1667, 0.1695], ["Si", 1.0, 0.5, 0.2087], ["Si", 0.1667, 0.8333, 0.2087], ["Si", 0.0, 0.0, 0.2087], ["Si", 0.1667, 0.3333, 0.2087], ["Si", 0.3333, 0.6667, 0.2087], ["Si", 0.3333, 0.1667, 0.2087], ["Si", 0.5, 0.5, 0.2087], ["Si", 0.6667, 0.8333, 0.2087], ["Si", 0.5, 1.0, 0.2087], ["Si", 0.6667, 0.3333, 0.2087], ["Si", 0.8333, 0.6667, 0.2087], ["Si", 0.8333, 0.1667, 0.2087], ["C", 0.1667, 0.6667, 0.2218], ["C", 0.3333, 0.0, 0.2218], ["C", 0.1667, 0.1667, 0.2218], ["C", 0.3333, 0.5, 0.2218], ["C", 0.5, 0.8333, 0.2218], ["C", 0.5, 0.3333, 0.2218], ["C", 0.6667, 0.6667, 0.2218], ["C", 0.8333, 0.0, 0.2218], ["C", 0.6667, 0.1667, 0.2218], ["C", 0.8333, 0.5, 0.2218], ["C", 0.0, 0.8333, 0.2218], ["C", 0.0, 0.3333, 0.2218], ["H", 0.1667, 0.6667, 0.244], ["H", 0.3333, 0.0, 0.244], ["H", 0.1667, 0.1667, 0.244], ["H", 0.3333, 0.5, 0.244], ["H", 0.5, 0.8333, 0.244], ["H", 0.5, 0.3333, 0.244], ["H", 0.6667, 0.6667, 0.244], ["H", 0.8333, 0.0, 0.244], ["H", 0.6667, 0.1667, 0.244], ["H", 0.8333, 0.5, 0.244], ["H", 0.0, 0.8333, 0.244], ["H", 0.0, 0.3333, 0.244], ["O", 0.0835, 0.3353, 0.9154], ["O", 0.0245, 0.1002, 0.7662], ["O", 0.3503, 0.4673, 0.923], ["O", 0.2816, 0.1674, 0.6922], ["Zr", 0.5754, 0.5211, 0.9241], ["O", 0.8718, 0.6757, 0.9654], ["P", 0.1594, 0.1988, 0.6943], ["Zr", 0.8915, 0.1852, 0.7676], ["O", 0.662, 0.832, 0.6014], ["O", 0.0778, 0.1744, 0.667], ["O", 0.7184, 0.0089, 0.7489], ["P", 0.019, 0.704, 0.701], ["O", 0.99, 0.3697, 0.6517], ["O", 0.0068, 0.0378, 0.6036], ["O", 0.8533, 0.2147, 0.8582], ["O", 0.9643, 0.8587, 0.7482], ["P", 0.5439, 0.5434, 0.6702], ["O", 0.0717, 0.3658, 0.7864], ["O", 0.779, 0.8153, 0.8522], ["Zr", 0.693, 0.1218, 0.8338], ["O", 0.5476, 0.2544, 0.7775], ["P", 0.6692, 0.3159, 0.7968], ["O", 0.396, 0.5158, 0.6596], ["O", 0.3866, 0.8373, 0.901], ["O", 0.2238, 0.0609, 0.746], ["O", 0.9491, 0.3632, 0.7452], ["P", 0.2076, 0.3431, 0.9321], ["O", 0.8696, 0.6653, 0.6907], ["O", 0.5219, 0.8535, 0.6524], ["O", 0.8267, 0.1843, 0.9671], ["P", 0.9265, 0.671, 0.9337], ["O", 0.3158, 0.6796, 0.9648], ["O", 0.6152, 0.92, 0.7021], ["O", 0.5356, 0.5048, 0.965], ["Zr", 0.892, 0.648, 0.7655], ["O", 0.4437, 0.9898, 0.6841], ["O", 0.7575, 0.2182, 0.794], ["O", 0.8594, 0.5106, 0.6435], ["O", 0.9874, 0.0011, 0.9669], ["P", 0.0659, 0.0198, 0.7449], ["O", 0.98, 0.5079, 0.6001], ["O", 0.0508, 0.59, 0.7773], ["O", 0.3452, 0.1755, 0.9661], ["O", 0.7822, 0.4756, 0.7953], ["O", 0.6537, 0.6795, 0.655], ["P", 0.7403, 0.8189, 0.8191], ["P", 0.5734, 0.9075, 0.7348], ["O", 0.8145, 0.7726, 0.7992], ["P", 0.3238, 0.0027, 0.6144], ["O", 0.5173, 0.9714, 0.8559], ["P", 0.0782, 0.4755, 0.7648], ["Zr", 0.8782, 0.1979, 0.8985], ["O", 0.1918, 0.8648, 0.6002], ["O", 0.5815, 0.5586, 0.873], ["O", 0.1745, 0.3412, 0.9638], ["O", 0.688, 0.324, 0.9672], ["Zr", 0.2937, 0.8273, 0.9414], ["O", 0.8116, 0.3061, 0.9248], ["P", 0.5228, 0.9074, 0.8843], ["P", 0.338, 0.1646, 0.9338], ["O", 0.6637, 0.7255, 0.9194], ["Zr", 0.5055, 0.6849, 0.626], ["O", 0.7437, 0.962, 0.8138], ["P", 0.9354, 0.4549, 0.6668], ["P", 0.8445, 0.5065, 0.6122], ["O", 0.3305, 0.1412, 0.6002], ["Zr", 0.0174, 0.2031, 0.6271], ["O", 0.211, 0.351, 0.7064], ["O", 0.0584, 0.5999, 0.6793], ["O", 0.6544, 0.0192, 0.8998], ["O", 0.7242, 0.5461, 0.744], ["O", 0.5836, 0.4249, 0.6686], ["O", 0.4694, 0.9787, 0.9652], ["O", 0.8517, 0.1808, 0.6032], ["O", 0.705, 0.3697, 0.602], ["O", 0.0408, 0.0804, 0.7156], ["O", 0.4735, 0.2861, 0.9212], ["Zr", 0.3565, 0.5702, 0.7164], ["O", 0.4636, 0.957, 0.7388], ["O", 0.0621, 0.6608, 0.9301], ["O", 0.5106, 0.7467, 0.7414], ["O", 0.342, 0.6722, 0.6018], ["O", 0.5747, 0.692, 0.8272], ["O", 0.171, 0.8526, 0.9689], ["O", 0.3062, 0.0015, 0.6439], ["O", 0.5404, 0.5608, 0.7031], ["Zr", 0.8337, 0.8977, 0.9367], ["O", 0.9095, 0.0446, 0.9071], ["O", 0.6303, 0.2682, 0.8281], ["O", 0.0013, 0.6347, 0.7296], ["O", 0.786, 0.5441, 0.9221], ["O", 0.1476, 0.8534, 0.6996], ["O", 0.2972, 0.0174, 0.9236], ["O", 0.8171, 0.3757, 0.6877], ["O", 0.1657, 0.339, 0.6019], ["O", 0.9552, 0.8146, 0.9216], ["O", 0.5396, 0.7698, 0.8749], ["P", 0.4821, 0.8735, 0.6811], ["O", 0.5418, 0.2493, 0.7177], ["O", 0.464, 0.0045, 0.6016], ["Zr", 0.3671, 0.0617, 0.7156], ["Zr", 0.6844, 0.4463, 0.7074], ["O", 0.6834, 0.8583, 0.9668], ["O", 0.9593, 0.4544, 0.9669], ["O", 0.2083, 0.1959, 0.9266], ["O", 0.5043, 0.5236, 0.602], ["P", 0.6133, 0.6959, 0.86], ["P", 0.8213, 0.3193, 0.9556], ["O", 0.3617, 0.7242, 0.6928], ["O", 0.8402, 0.6415, 0.6017], ["O", 0.2188, 0.5414, 0.7476]]}, "structure_after_r2scan": {"lattice_angstrom": [[9.228, 5.328, 0.0], [-9.228, 5.328, 0.0], [0.0, 0.0, 48.252]], "sites_fractional": [["Si", 0.9995, 0.4998, 0.5658], ["Si", 0.1705, 0.8378, 0.5674], ["Si", 0.9996, 0.0044, 0.5699], ["Si", 0.1682, 0.335, 0.5683], ["Si", 0.3339, 0.6653, 0.5689], ["Si", 0.3326, 0.1644, 0.5664], ["Si", 0.4994, 0.5005, 0.5684], ["Si", 0.6657, 0.8326, 0.5691], ["Si", 0.4958, 0.9992, 0.5672], ["Si", 0.6678, 0.3342, 0.5664], ["Si", 0.8324, 0.6645, 0.567], ["Si", 0.834, 0.1658, 0.5691], ["C", 0.167, 0.6679, 0.5557], ["C", 0.333, 0.0001, 0.5529], ["C", 0.167, 0.1673, 0.5552], ["C", 0.3332, 0.4998, 0.5548], ["C", 0.4996, 0.8341, 0.5554], ["C", 0.5004, 0.3333, 0.5554], ["C", 0.668, 0.6668, 0.5552], ["C", 0.8323, 0.9994, 0.5556], ["C", 0.6665, 0.1661, 0.5559], ["C", 0.8333, 0.5001, 0.5533], ["C", 0.9998, 0.8347, 0.5568], ["C", 0.9999, 0.3335, 0.555], ["Si", 0.1673, 0.667, 0.516], ["Si", 0.3331, 0.9997, 0.5149], ["Si", 0.1664, 0.1667, 0.516], ["Si", 0.3332, 0.4998, 0.516], ["Si", 0.5, 0.8334, 0.5162], ["Si", 0.4999, 0.3334, 0.5158], ["Si", 0.667, 0.6669, 0.516], ["Si", 0.833, 0.9997, 0.5164], ["Si", 0.6667, 0.1661, 0.516], ["Si", 0.833, 0.5, 0.5149], ["Si", 0.9997, 0.834, 0.5163], ["Si", 0.0001, 0.333, 0.5159], ["C", 0.1667, 0.5, 0.5028], ["C", 0.3333, 0.8333, 0.5028], ["C", 0.1667, 1.0, 0.5028], ["C", 0.3333, 0.3333, 0.5028], ["C", 0.5, 0.6667, 0.5028], ["C", 0.5, 0.1667, 0.5028], ["C", 0.6667, 0.5, 0.5028], ["C", 0.8333, 0.8333, 0.5028], ["C", 0.6667, 1.0, 0.5028], ["C", 0.8333, 0.3333, 0.5028], ["C", 0.0, 0.6667, 0.5028], ["C", 0.0, 0.1667, 0.5028], ["Si", 0.1667, 0.5, 0.4636], ["Si", 0.3333, 0.8333, 0.4636], ["Si", 0.1667, 1.0, 0.4636], ["Si", 0.3333, 0.3333, 0.4636], ["Si", 0.5, 0.6667, 0.4636], ["Si", 0.5, 0.1667, 0.4636], ["Si", 0.6667, 0.5, 0.4636], ["Si", 0.8333, 0.8333, 0.4636], ["Si", 0.6667, 1.0, 0.4636], ["Si", 0.8333, 0.3333, 0.4636], ["Si", 0.0, 0.6667, 0.4636], ["Si", 0.0, 0.1667, 0.4636], ["C", 0.1667, 0.6667, 0.4505], ["C", 0.3333, 0.0, 0.4505], ["C", 0.1667, 0.1667, 0.4505], ["C", 0.3333, 0.5, 0.4505], ["C", 0.5, 0.8333, 0.4505], ["C", 0.5, 0.3333, 0.4505], ["C", 0.6667, 0.6667, 0.4505], ["C", 0.8333, 0.0, 0.4505], ["C", 0.6667, 0.1667, 0.4505], ["C", 0.8333, 0.5, 0.4505], ["C", 0.0, 0.8333, 0.4505], ["C", 0.0, 0.3333, 0.4505], ["Si", 0.1667, 0.6667, 0.4114], ["Si", 0.3333, 0.0, 0.4114], ["Si", 0.1667, 0.1667, 0.4114], ["Si", 0.3333, 0.5, 0.4114], ["Si", 0.5, 0.8333, 0.4114], ["Si", 0.5, 0.3333, 0.4114], ["Si", 0.6667, 0.6667, 0.4114], ["Si", 0.8333, 0.0, 0.4114], ["Si", 0.6667, 0.1667, 0.4114], ["Si", 0.8333, 0.5, 0.4114], ["Si", 0.0, 0.8333, 0.4114], ["Si", 0.0, 0.3333, 0.4114], ["C", 1.0, 0.5, 0.3985], ["C", 0.1667, 0.8333, 0.3985], ["C", 0.0, 0.0, 0.3985], ["C", 0.1667, 0.3333, 0.3985], ["C", 0.3333, 0.6667, 0.3985], ["C", 0.3333, 0.1667, 0.3985], ["C", 0.5, 0.5, 0.3985], ["C", 0.6667, 0.8333, 0.3985], ["C", 0.5, 1.0, 0.3985], ["C", 0.6667, 0.3333, 0.3985], ["C", 0.8333, 0.6667, 0.3985], ["C", 0.8333, 0.1667, 0.3985], ["Si", 1.0, 0.5, 0.3592], ["Si", 0.1667, 0.8333, 0.3592], ["Si", 0.0, 0.0, 0.3592], ["Si", 0.1667, 0.3333, 0.3592], ["Si", 0.3333, 0.6667, 0.3592], ["Si", 0.3333, 0.1667, 0.3592], ["Si", 0.5, 0.5, 0.3592], ["Si", 0.6667, 0.8333, 0.3592], ["Si", 0.5, 1.0, 0.3592], ["Si", 0.6667, 0.3333, 0.3592], ["Si", 0.8333, 0.6667, 0.3592], ["Si", 0.8333, 0.1667, 0.3592], ["C", 0.1667, 0.6667, 0.3461], ["C", 0.3333, 0.0, 0.3461], ["C", 0.1667, 0.1667, 0.3461], ["C", 0.3333, 0.5, 0.3461], ["C", 0.5, 0.8333, 0.3461], ["C", 0.5, 0.3333, 0.3461], ["C", 0.6667, 0.6667, 0.3461], ["C", 0.8333, 0.0, 0.3461], ["C", 0.6667, 0.1667, 0.3461], ["C", 0.8333, 0.5, 0.3461], ["C", 0.0, 0.8333, 0.3461], ["C", 0.0, 0.3333, 0.3461], ["H", 0.1667, 0.6667, 0.324], ["H", 0.3333, 0.0, 0.324], ["H", 0.1667, 0.1667, 0.324], ["H", 0.3333, 0.5, 0.324], ["H", 0.5, 0.8333, 0.324], ["H", 0.5, 0.3333, 0.324], ["H", 0.6667, 0.6667, 0.324], ["H", 0.8333, 0.0, 0.324], ["H", 0.6667, 0.1667, 0.324], ["H", 0.8333, 0.5, 0.324], ["H", 0.0, 0.8333, 0.324], ["H", 0.0, 0.3333, 0.324], ["Si", 0.996, 0.4947, 0.0011], ["Si", 0.1655, 0.8366, 0.0019], ["Si", 0.9983, 0.0003, 0.0], ["Si", 0.1703, 0.3342, 0.9988], ["Si", 0.3315, 0.6683, 0.9982], ["Si", 0.3341, 0.165, 0.0003], ["Si", 0.508, 0.5029, 0.9984], ["Si", 0.6672, 0.8361, 1.0], ["Si", 0.4938, 0.9939, 0.9987], ["Si", 0.6659, 0.3302, 0.002], ["Si", 0.8411, 0.6698, 0.9995], ["Si", 0.8312, 0.1638, 0.0022], ["C", 0.1628, 0.6637, 0.0126], ["C", 0.3343, 0.0015, 0.0139], ["C", 0.1682, 0.168, 0.0121], ["C", 0.3366, 0.5015, 0.0108], ["C", 0.498, 0.8312, 0.0127], ["C", 0.5006, 0.333, 0.0126], ["C", 0.6718, 0.6689, 0.012], ["C", 0.8334, 0.0011, 0.014], ["C", 0.6632, 0.1624, 0.0134], ["C", 0.8326, 0.4994, 0.0133], ["C", 0.9995, 0.8351, 0.0139], ["C", 0.0027, 0.3318, 0.0129], ["Si", 0.1658, 0.6657, 0.0519], ["Si", 0.3339, 0.0006, 0.0524], ["Si", 0.1668, 0.1669, 0.0518], ["Si", 0.3343, 0.5006, 0.0511], ["Si", 0.4993, 0.8328, 0.0517], ["Si", 0.5001, 0.3332, 0.052], ["Si", 0.6678, 0.6672, 0.0516], ["Si", 0.8331, 0.0001, 0.0525], ["Si", 0.6649, 0.1646, 0.0524], ["Si", 0.8333, 0.5006, 0.0524], ["Si", 0.9993, 0.8336, 0.0524], ["Si", 0.0012, 0.3331, 0.0523], ["C", 0.1667, 0.5, 0.0651], ["C", 0.3333, 0.8333, 0.0651], ["C", 0.1667, 1.0, 0.0651], ["C", 0.3333, 0.3333, 0.0651], ["C", 0.5, 0.6667, 0.0651], ["C", 0.5, 0.1667, 0.0651], ["C", 0.6667, 0.5, 0.0651], ["C", 0.8333, 0.8333, 0.0651], ["C", 0.6667, 1.0, 0.0651], ["C", 0.8333, 0.3333, 0.0651], ["C", 0.0, 0.6667, 0.0651], ["C", 0.0, 0.1667, 0.0651], ["Si", 0.1667, 0.5, 0.1044], ["Si", 0.3333, 0.8333, 0.1044], ["Si", 0.1667, 1.0, 0.1044], ["Si", 0.3333, 0.3333, 0.1044], ["Si", 0.5, 0.6667, 0.1044], ["Si", 0.5, 0.1667, 0.1044], ["Si", 0.6667, 0.5, 0.1044], ["Si", 0.8333, 0.8333, 0.1044], ["Si", 0.6667, 1.0, 0.1044], ["Si", 0.8333, 0.3333, 0.1044], ["Si", 0.0, 0.6667, 0.1044], ["Si", 0.0, 0.1667, 0.1044], ["C", 0.1667, 0.6667, 0.1174], ["C", 0.3333, 0.0, 0.1174], ["C", 0.1667, 0.1667, 0.1174], ["C", 0.3333, 0.5, 0.1174], ["C", 0.5, 0.8333, 0.1174], ["C", 0.5, 0.3333, 0.1174], ["C", 0.6667, 0.6667, 0.1174], ["C", 0.8333, 0.0, 0.1174], ["C", 0.6667, 0.1667, 0.1174], ["C", 0.8333, 0.5, 0.1174], ["C", 0.0, 0.8333, 0.1174], ["C", 0.0, 0.3333, 0.1174], ["Si", 0.1667, 0.6667, 0.1566], ["Si", 0.3333, 0.0, 0.1566], ["Si", 0.1667, 0.1667, 0.1566], ["Si", 0.3333, 0.5, 0.1566], ["Si", 0.5, 0.8333, 0.1566], ["Si", 0.5, 0.3333, 0.1566], ["Si", 0.6667, 0.6667, 0.1566], ["Si", 0.8333, 0.0, 0.1566], ["Si", 0.6667, 0.1667, 0.1566], ["Si", 0.8333, 0.5, 0.1566], ["Si", 0.0, 0.8333, 0.1566], ["Si", 0.0, 0.3333, 0.1566], ["C", 1.0, 0.5, 0.1695], ["C", 0.1667, 0.8333, 0.1695], ["C", 0.0, 0.0, 0.1695], ["C", 0.1667, 0.3333, 0.1695], ["C", 0.3333, 0.6667, 0.1695], ["C", 0.3333, 0.1667, 0.1695], ["C", 0.5, 0.5, 0.1695], ["C", 0.6667, 0.8333, 0.1695], ["C", 0.5, 1.0, 0.1695], ["C", 0.6667, 0.3333, 0.1695], ["C", 0.8333, 0.6667, 0.1695], ["C", 0.8333, 0.1667, 0.1695], ["Si", 1.0, 0.5, 0.2087], ["Si", 0.1667, 0.8333, 0.2087], ["Si", 0.0, 0.0, 0.2087], ["Si", 0.1667, 0.3333, 0.2087], ["Si", 0.3333, 0.6667, 0.2087], ["Si", 0.3333, 0.1667, 0.2087], ["Si", 0.5, 0.5, 0.2087], ["Si", 0.6667, 0.8333, 0.2087], ["Si", 0.5, 1.0, 0.2087], ["Si", 0.6667, 0.3333, 0.2087], ["Si", 0.8333, 0.6667, 0.2087], ["Si", 0.8333, 0.1667, 0.2087], ["C", 0.1667, 0.6667, 0.2218], ["C", 0.3333, 0.0, 0.2218], ["C", 0.1667, 0.1667, 0.2218], ["C", 0.3333, 0.5, 0.2218], ["C", 0.5, 0.8333, 0.2218], ["C", 0.5, 0.3333, 0.2218], ["C", 0.6667, 0.6667, 0.2218], ["C", 0.8333, 0.0, 0.2218], ["C", 0.6667, 0.1667, 0.2218], ["C", 0.8333, 0.5, 0.2218], ["C", 0.0, 0.8333, 0.2218], ["C", 0.0, 0.3333, 0.2218], ["H", 0.1667, 0.6667, 0.244], ["H", 0.3333, 0.0, 0.244], ["H", 0.1667, 0.1667, 0.244], ["H", 0.3333, 0.5, 0.244], ["H", 0.5, 0.8333, 0.244], ["H", 0.5, 0.3333, 0.244], ["H", 0.6667, 0.6667, 0.244], ["H", 0.8333, 0.0, 0.244], ["H", 0.6667, 0.1667, 0.244], ["H", 0.8333, 0.5, 0.244], ["H", 0.0, 0.8333, 0.244], ["H", 0.0, 0.3333, 0.244], ["O", 0.0809, 0.3308, 0.915], ["O", 0.9606, 0.0353, 0.7652], ["O", 0.3473, 0.465, 0.9233], ["O", 0.228, 0.1101, 0.6934], ["Zr", 0.5727, 0.518, 0.9248], ["O", 0.8699, 0.6779, 0.9653], ["P", 0.1038, 0.1392, 0.6948], ["Zr", 0.8232, 0.1085, 0.7744], ["O", 0.6531, 0.8168, 0.6025], ["O", 0.0298, 0.1242, 0.6672], ["O", 0.6484, 0.9427, 0.7537], ["P", 0.9704, 0.6497, 0.7032], ["O", 0.969, 0.3435, 0.6513], ["O", 0.002, 0.0259, 0.6034], ["O", 0.8573, 0.2235, 0.8562], ["O", 0.9, 0.7931, 0.7474], ["P", 0.4918, 0.4844, 0.6698], ["O", 0.0037, 0.2897, 0.7922], ["O", 0.7705, 0.8066, 0.8539], ["Zr", 0.6666, 0.1059, 0.8396], ["O", 0.4799, 0.2136, 0.785], ["P", 0.613, 0.2734, 0.8012], ["O", 0.3557, 0.4573, 0.6547], ["O", 0.3832, 0.8404, 0.9009], ["O", 0.161, 0.9954, 0.7465], ["O", 0.8885, 0.2852, 0.7498], ["P", 0.2046, 0.3405, 0.9322], ["O", 0.8163, 0.598, 0.6944], ["O", 0.4752, 0.7944, 0.656], ["O", 0.8242, 0.1825, 0.9671], ["P", 0.9248, 0.6727, 0.9336], ["O", 0.3145, 0.6789, 0.9649], ["O", 0.551, 0.856, 0.7063], ["O", 0.533, 0.5019, 0.9654], ["Zr", 0.8446, 0.5845, 0.7657], ["O", 0.3568, 0.8924, 0.6868], ["O", 0.6909, 0.1704, 0.7971], ["O", 0.8406, 0.4884, 0.6436], ["O", 0.9865, 0.0018, 0.967], ["P", 0.0028, 0.9541, 0.7443], ["O", 0.9741, 0.4998, 0.6007], ["O", 0.9915, 0.5158, 0.7799], ["O", 0.3432, 0.1748, 0.9661], ["O", 0.7279, 0.4324, 0.7975], ["O", 0.6113, 0.6313, 0.6592], ["P", 0.7292, 0.8074, 0.8209], ["P", 0.5065, 0.8422, 0.7387], ["O", 0.7948, 0.7519, 0.8013], ["P", 0.3336, 0.0067, 0.6147], ["O", 0.4663, 0.9137, 0.8494], ["P", 0.0165, 0.3964, 0.7693], ["Zr", 0.8798, 0.2096, 0.8963], ["O", 0.198, 0.8673, 0.6014], ["O", 0.5714, 0.551, 0.8747], ["O", 0.1703, 0.339, 0.9637], ["O", 0.686, 0.3221, 0.9671], ["Zr", 0.2935, 0.8278, 0.9422], ["O", 0.8057, 0.3011, 0.9246], ["P", 0.4977, 0.8937, 0.8794], ["P", 0.3353, 0.1629, 0.934], ["O", 0.6627, 0.722, 0.9204], ["Zr", 0.4959, 0.6597, 0.626], ["O", 0.7403, 0.9549, 0.8151], ["P", 0.9027, 0.417, 0.6665], ["P", 0.836, 0.4951, 0.6121], ["O", 0.3339, 0.1413, 0.6003], ["Zr", 0.0068, 0.1866, 0.6264], ["O", 0.1545, 0.2888, 0.7081], ["O", 0.0189, 0.5554, 0.6819], ["O", 0.6365, 0.0399, 0.8852], ["O", 0.6826, 0.4697, 0.7434], ["O", 0.5391, 0.3707, 0.6678], ["O", 0.4692, 0.9785, 0.9654], ["O", 0.8453, 0.1703, 0.6027], ["O", 0.698, 0.3598, 0.6013], ["O", 0.9824, 0.0161, 0.7149], ["O", 0.4708, 0.2836, 0.9212], ["Zr", 0.3022, 0.4978, 0.7219], ["O", 0.3939, 0.8883, 0.7419], ["O", 0.0604, 0.6626, 0.93], ["O", 0.4486, 0.6818, 0.7454], ["O", 0.3385, 0.6602, 0.6022], ["O", 0.5627, 0.6878, 0.8298], ["O", 0.1688, 0.851, 0.969], ["O", 0.332, 0.0148, 0.6445], ["O", 0.473, 0.4845, 0.7031], ["Zr", 0.8302, 0.8971, 0.9376], ["O", 0.8682, 0.0371, 0.9076], ["O", 0.5945, 0.2425, 0.8337], ["O", 0.9738, 0.5906, 0.732], ["O", 0.7853, 0.5435, 0.9223], ["O", 0.0849, 0.8051, 0.7003], ["O", 0.2933, 0.0153, 0.9238], ["O", 0.776, 0.3244, 0.6851], ["O", 0.1574, 0.3286, 0.6021], ["O", 0.9519, 0.8156, 0.9213], ["O", 0.5371, 0.7657, 0.8783], ["P", 0.4204, 0.7962, 0.6843], ["O", 0.4886, 0.1771, 0.7171], ["O", 0.47, 0.0052, 0.6013], ["Zr", 0.3036, 0.9943, 0.7161], ["Zr", 0.6299, 0.3741, 0.7059], ["O", 0.6799, 0.8557, 0.9671], ["O", 0.9565, 0.4523, 0.9665], ["O", 0.2045, 0.1929, 0.9267], ["O", 0.502, 0.5079, 0.6015], ["P", 0.6051, 0.6896, 0.8622], ["P", 0.8185, 0.3166, 0.9555], ["O", 0.3106, 0.6405, 0.695], ["O", 0.8347, 0.6328, 0.6024], ["O", 0.1609, 0.4578, 0.7534]]}, "definitions": "The barrier for holes is the channel's valence edge less the insulator's, and that for electrons is the insulator's conduction edge less the channel's. By our own rule, the glass's valence edge passes over one filled level for every 20 anions, which in oxides usually puts it 0.2 to 0.7 eV under the highest, and with nitrogen can put it further. Its conduction edge passes over up to as many empty levels that are spread over fewer than ten atoms.", "run_times": ["r²SCAN and HSE06 on the channel's crystal (8 atoms): 8 s on 16 vCPUs (Intel Xeon).", "melt, quench and vibrations of the glass with PET-MAD, 6 runs (99 atoms): 1,820 to 2,513 s each on 4 vCPUs (AMD EPYC).", "r²SCAN relaxation of the glass in the DFT code, 6 runs (99 atoms): 142 to 941 s each on 16 vCPUs (AMD EPYC, Intel Xeon).", "levels of the glass in the DFT code, once with HSE06 and twice with dielectric-dependent PBE0, 6 runs (99 atoms): 174 to 318 s each on 16 vCPUs (AMD EPYC).", "melt and quench of the insulator on the channel with PET-MAD, 10 runs (279 atoms): 937 to 1,573 s each on 16 vCPUs (AMD EPYC, Intel Xeon).", "r²SCAN relaxation of the stack in the DFT code, 10 runs (375 atoms): 216 to 715 s each on 16 vCPUs (Intel Xeon)."]}